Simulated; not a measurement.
{"formula": "CaTi2Ga4", "space_group": "I4/mmm", "property": "magnetic moments under pressure", "method": {"name": "r²SCAN, from cells of slightly less and more volume with the shape and atoms relaxed, at 0 K", "program": "dft", "known_error": "In our tests of r²SCAN on three strongly magnetic metals, the net moment's fall with pressure was within 12% of the measured one in two of them, but three times too small in YFe₂, and in 29 crystals whose d ln m/d ln V was 1 or more, another meta-GGA found no magnetic order in half, and typically differed by a factor of two in the rest."}, "notes": ["The remaining notes are on the crystal's structure and ground state.", "r²SCAN can give a metal moments that are too large, or that the real one lacks, and can choose the wrong order."], "values": {"log_moment_slope_with_log_volume": 1.54, "hydrostatic_bulk_modulus_GPa": 87.8}, "structure": {"cell": {"a": 6.77, "c": 5.472}, "sites": [["Ca", "2a", 0, 0, 0], ["Ti", "4d", 0, 0.5, 0.25], ["Ga", "8h", 0.3026, 0.3026, 0]], "relaxed_in": "r²SCAN", "starting_structure": "a calculated one from the Alexandria database"}, "ground_state": {"method": "r²SCAN", "program": "dft", "energy_above_hull_meV_per_atom": 62, "magnetic_order": "antiferromagnetic"}, "notes_on_the_results": {"notes": ["With 2% less and more volume (steps of 0.02 in ln V), and the shape and atoms relaxed, in the same magnetic order, the pressure changes by +1.83 and −1.68 GPa, which is a bulk modulus of 87.8 GPa. Each 1% of volume changes a by 0.28% and c by 0.44%.", "The integral of the spin density's size, which is 0.36 μB per atom, changes by −3.06% when squeezed and by +3.08% when stretched, so d ln m/d ln V is 1.54."]}, "run_times": {"this_property": ["r²SCAN relaxation in a fixed cell, 8 runs (28 atoms, 192 k-points, spin-polarised): from 69 s to 4.1 min (both of those: 3 steps) on 16 vCPUs, summing to 18 min."]}}